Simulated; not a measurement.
{"formula": "Ca2NbVO6", "space_group": "P2_1/c", "property": "band gap", "method": {"name": "HSE06, without phonons or spin–orbit coupling", "program": "dft", "known_error": "In our tests on seven magnetic oxides of Ti or V, HSE06's gap was 0.9 to 2.2 eV wider than the measured one."}, "notes": ["Whether the gap is direct is judged in the zone of the magnetic cell, which is twice as large as the crystal's primitive cell and folds its bands.", "HSE06 can hold up moments and open a false gap in a compound that is really a metal, as many with one d electron or a mixed valence are.", "The remaining notes are on the crystal's structure and ground state.", "r²SCAN+U can choose the wrong magnetic order, or give one to a crystal that really has none."], "values": {"band_gap_eV": 2.3, "gap_type": "indirect", "least_direct_gap_eV": 2.43, "sizes_of_the_largest_moments_within_atomic_spheres_μB": {"V": 1.49}}, "structure": {"cell": {"a": 5.44, "b": 5.563, "c": 9.417, "beta": 125.25}, "sites": [["Ca", "4e", 0.2631, 0.048, 0.751], ["Nb", "2a", 0, 0, 0], ["V", "2d", 0.5, 0, 0.5], ["O", "4e", 0.1634, 0.0255, 0.2507], ["O", "4e", 0.2477, 0.7129, 0.0479], ["O", "4e", 0.3393, 0.2073, 0.0446]], "relaxed_in": "r²SCAN+U (U = 1 eV on V)", "starting_structure": "a calculated one from the Alexandria database"}, "ground_state": {"method": "r²SCAN+U", "program": "dft", "energy_above_hull_meV_per_atom": 0, "band_gap_eV": 1.06, "magnetic_order": "antiferromagnetic"}, "run_times": {"this_property": ["HSE06 single point with band energies (40 atoms, 16 k-points, bands at 1 k-point, spin-polarised): 89 s on 32 vCPUs (AMD EPYC)."]}}